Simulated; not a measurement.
{"material": "amorphous Ag₁₅Ge₉Te₅₆S₂₀", "nominal_atomic_percent": {"Ag": 15.0, "Ge": 9.0, "S": 20.0, "Te": 56.0}, "how_its_cells_were_made": "The learned potential PET-MAD-S 1.6 cooled 6 melts of about 100 atoms (starting temperature 1100 to 1300 K) at 12 to 14 K/ps, under 1 GPa and with its pressure corrected to DFT's, to 45% of their starting temperature, and then to 300 K in a few ps. VASP, in r²SCAN+rVV10 without spin, then relaxed each glass's atoms and volume at 0 K. The melts were cooled under a load, which was chosen to bring six trial glasses near their measured densities. So fast a quench leaves more disorder than a real glass has, and the composition may really crystallise or unmix.", "cell": "Number 3 of 6. One cell's values scatter about the glass's.", "atoms_in_the_cell": {"Ag": 14, "Ge": 9, "S": 20, "Te": 55}, "structure": {"method": "A learned potential's quench, last relaxed in r²SCAN+rVV10 by our DFT code.", "cubic_cell_side_angstrom": 14.351, "positions_angstrom": {"Ag": [[7.9, 12.48, 10.86], [7.73, 1.01, 11.79], [4.11, 10.64, 1.4], [11.65, 3.11, 2.87], [13.0, 7.87, 6.1], [9.39, 1.88, 9.23], [2.84, 4.63, 5.34], [12.95, 8.89, 1.72], [4.42, 5.99, 14.24], [10.27, 1.86, 13.28], [3.57, 10.89, 4.25], [14.15, 4.47, 0.57], [1.81, 10.73, 13.98], [13.01, 5.19, 9.91]], "Ge": [[13.12, 13.2, 0.67], [7.05, 9.85, 7.93], [6.77, 12.19, 5.19], [5.79, 3.84, 10.73], [9.15, 5.4, 10.61], [5.51, 7.16, 6.53], [9.44, 0.0, 4.46], [10.53, 6.31, 3.19], [10.43, 7.53, 8.95]], "S": [[11.4, 0.09, 5.59], [4.14, 4.67, 9.43], [5.27, 12.66, 3.66], [10.43, 4.91, 1.58], [7.15, 5.46, 11.54], [8.92, 6.35, 4.76], [6.23, 7.93, 8.64], [9.08, 5.78, 8.38], [7.75, 1.14, 5.3], [6.53, 10.01, 5.74], [11.26, 12.1, 1.29], [11.8, 2.08, 5.34], [13.93, 11.84, 13.46], [6.78, 2.12, 9.82], [4.65, 7.72, 12.38], [10.05, 7.39, 11.17], [10.65, 8.51, 2.75], [8.8, 12.23, 4.21], [11.64, 11.21, 5.08], [12.56, 7.28, 8.56]], "Te": [[7.05, 6.48, 1.12], [5.03, 4.52, 7.15], [12.74, 5.58, 4.46], [3.01, 7.9, 7.35], [8.98, 9.24, 0.07], [10.02, 0.98, 2.14], [3.72, 0.33, 9.32], [0.48, 2.44, 11.46], [6.81, 13.8, 7.26], [12.93, 1.18, 13.86], [2.31, 13.68, 11.44], [3.57, 4.61, 2.5], [2.98, 13.13, 0.78], [8.55, 3.9, 5.15], [0.42, 10.41, 9.1], [1.9, 4.3, 12.89], [3.34, 0.85, 4.45], [14.1, 13.48, 8.66], [2.18, 13.83, 7.11], [7.84, 3.02, 14.01], [12.39, 10.3, 10.58], [7.29, 13.05, 0.82], [2.3, 8.09, 0.74], [2.75, 7.59, 10.95], [0.54, 10.55, 2.99], [4.56, 3.33, 13.05], [6.47, 9.0, 2.21], [14.28, 2.21, 2.22], [11.92, 13.06, 10.79], [3.9, 8.29, 3.24], [9.76, 13.48, 8.99], [5.19, 13.41, 13.28], [7.24, 1.7, 1.93], [1.4, 7.06, 5.26], [2.56, 10.86, 11.03], [0.45, 8.12, 12.59], [10.83, 3.5, 11.02], [5.09, 10.34, 12.9], [10.43, 9.14, 5.27], [7.7, 9.77, 11.96], [1.1, 2.46, 4.9], [6.1, 5.18, 3.38], [13.0, 1.77, 8.65], [5.83, 11.83, 9.12], [13.96, 10.71, 5.67], [0.73, 3.55, 8.85], [2.79, 10.77, 6.92], [0.39, 13.43, 2.73], [0.03, 6.57, 2.35], [11.65, 10.34, 13.92], [9.71, 9.95, 8.21], [13.19, 5.92, 12.73], [10.56, 3.48, 7.04], [3.77, 1.81, 1.81], [9.1, 13.46, 13.15]]}}, "density": {"method": "The volume that VASP's r²SCAN+rVV10 gave after the learned potential's quench.", "known_error": "It was about 4% under the measured density in 32 chalcogenide glasses and films.", "g_per_cm3": 5.52}, "thermal_conductivity": {"method": "Calculated by the harmonic theory of Allen and Feldman, in r²SCAN+rVV10 without spin, by our plane-wave PAW DFT code. That relaxed the cell's atoms again at its volume, to 0.003 eV/Å, and found its force constants by perturbation theory, at 420 eV and Γ. They were interpolated to 4×4×4 wavevectors. The long-ranged forces of the Born charges are left out in this cell, where the filled and empty levels at that k-point, which may be a defect's, lie within 0.5 eV, and the levels there are smeared by 0.05 eV. A mode's diffusivity sums its couplings to the others by the heat flux, and we gave that sum's delta function a Gaussian's standard deviation of 0.33 meV, which is four spacings of the lower half of the modes. The modes have Bose–Einstein statistics, and the structure is frozen at every temperature. Anharmonicity, the long free paths of sound waves, any electrons' heat and a film's interfaces are left out.", "known_error": "It usually reads low, and it failed its check on changes. For about 35 chalcogenide glasses and films at room temperature, it gave a median of about 0.75 of the measured value, and 0.6 to 1.15 for eight in ten. Most bulk selenides read about 0.7, as did Ge₂Sb₂Te₅, the best-measured film, while one laboratory's films and two Te-rich glasses mostly read high. It followed the changes among bulk Ge–Ga–Se glasses, but among like tellurides it did worse than assuming none. Other temperatures are unchecked, and many such glasses soften or crystallise below 600 K.", "at_300_k_w_per_m_k": 0.145, "along_x_y_and_z_at_300_k_w_per_m_k": [0.142, 0.154, 0.139], "by_temperature_w_per_m_k": {"100 K": 0.135, "150 K": 0.141, "200 K": 0.143, "250 K": 0.145, "300 K": 0.145, "400 K": 0.146, "500 K": 0.146, "600 K": 0.146}}, "run_times": ["r²SCAN+rVV10 relaxation, perturbation theory and Allen–Feldman sums in our DFT code (98 atoms): 2,914 s on 16 vCPUs (AMD EPYC)."]}